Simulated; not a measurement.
{"formula": "SrV2O6", "space_group": "C2/m", "property": "point defect", "of": {"defect": "Li on Sr's site"}, "method": {"name": "HSE06 supercell at one k-point, with the atoms held where r²SCAN left them after a search in PBEsol, and corrected for its size", "program": "VASP 6.6.1, with our DFT code for the band gap and the permittivities, and pydefect 0.10.1 for the correction"}, "notes": ["Charges from +3 to −1 were calculated, in a supercell of 72 atoms whose images lie 9.8 Å apart. There, at one mean-value k-point, away from Γ, VASP relaxed 18 defect structures with PBEsol, and then, with r²SCAN, the best at each charge that the defect held. A relaxation stops, often at its first step in the second functional, once it is predicted to gain under 4 meV more in the first or 8 meV in the second, and that gain is counted. One that runs out of steps may have up to 50 meV left. The size correction (after Kumagai and Oba) uses a static permittivity of 9 to 32 by axis.", "Each charge's spin was chosen at a k-point that splits degenerate levels, and in PBEsol unless another came close there, so a higher one may be the true one. Only the nearest neighbours are listed, so longer bonds may be left out.", "In such a compound of V, HSE06's gap may be too wide as well as too narrow, and the levels' depths err with it.", "The remaining notes are on the crystal's structure and ground state.", "In our tests on thirteen oxides of pentavalent V, the gap in r²SCAN was from 13% narrower than the measured one to 30% wider, and more often wider."], "caution": "Some of these results are doubtful; see the notes after them.", "structure": {"cell": {"a": 9.298, "b": 3.635, "c": 7.397, "beta": 109.35}, "sites": [["Sr", "2a", 0, 0, 0], ["V", "4i", 0.1858, 0, 0.6307], ["O", "4i", 0.0244, 0, 0.6794], ["O", "4i", 0.3019, 0, 0.4355], ["O", "4i", 0.3184, 0, 0.8488]], "relaxed_in": "r²SCAN", "starting_structure": "a calculated one from the Alexandria database"}, "values": {"host_band_gap_eV": 4.0, "stable_charges": [2, -1], "further_charges_may_be_stable": true, "transition_levels": [{"charges": "+2/-1", "above_valence_band_eV": 1.45, "below_conduction_band_eV": 2.55}]}, "ground_state": {"method": "r²SCAN", "program": "our DFT code", "energy_above_hull_meV_per_atom": 33, "magnetic_order": "none"}, "notes_on_the_results": {"notes": ["The perfect crystal gains by a distortion that a defect or a carrier set off in another calculation, so it is probably unstable at 0 K, and these numbers are for the undistorted form.", "VASP then ran HSE06 on five of the defect's structures and on the perfect cell, with the atoms held. Those are the states that were stable in r²SCAN or might become so, and the hybrid hasn't tested any other charge. The valence-band top is the perfect cell's highest level, moved by r²SCAN's step from its k-point to the true top, and the gap of 4.0 eV is HSE06's by our DFT code.", "A charge of +3 isn't counted, since in r²SCAN the last carrier at +3 lies on the host, and is repelled by the defect.", "As the Fermi level rises through the gap, the defect's charge seems to go from +3 to +2, then −1. (+3/+2) isn't settled, and came out 0.60 eV above the valence-band top and 3.39 eV below the conduction-band bottom. (+2/−1) lies 1.45 eV above the valence-band top and 2.55 eV below the conduction-band bottom. It takes more than one electron at once (negative U), and there the charge +1 lies 0.02 eV higher and 0 lies 0.45 eV higher.", "Counting from the valence-band top, the study from r²SCAN's energies, in the same gap, has (+3/+2) at 0.57 eV; (+2/+1) at 1.33 eV; (+1/−1) at 1.35 eV. Not all of that study's levels are settled.", "At a charge of −1, it has 4 O at 1.98 to 2.58 Å, where Sr had 6 O at 2.47 Å (of which 2 O are now 3.05 Å away), and lies 0.6 Å off the site. At a charge of +2, with one unpaired electron and 92% of the atoms' spin on two O, it has 4 O at 1.93 to 2.48 Å, where Sr had 6 O at 2.47 Å (of which 2 O are now 3.11 to 3.26 Å away), and lies 0.8 Å off the site, and one O atom has moved 1.3 Å off its site, and two O have formed a bond of 1.34 Å. At a charge of +3, with two unpaired electrons and 93% of the atoms' spin on four O and one V, it has 4 O at 1.93 to 2.43 Å, where Sr had 6 O at 2.47 Å (of which 2 O are now 2.95 to 3.10 Å away), and lies 0.7 Å off the site, and one O atom has moved 1.2 Å off its site, and two O have formed a bond of 1.32 Å.", "At a charge of +2, HSE06 leaves a force of 1.4 eV/Å, net of any in the perfect cell, on an atom, so that state might gain up to some tenths of an eV by relaxing.", "At a charge of +3 at least one starting structure didn't settle, or rearranged the whole cell, and is left out. Not every starting structure settled in the search for a distortion that traps a hole at a charge of −1, so a lower state at a charge of 0 may have been missed.", "The remaining notes are on the crystal's structure and ground state.", "The crystal lies 33 meV per atom above another structure of this formula, a measured one (COD 1540209) in space group Pnma."], "on_the_method": {"known_error": "Only two deep acceptors' levels were checked, which were 0.06 and 0.13 eV deeper than measured."}}, "run_times": {"this_property": ["Our DFT code, r²SCAN single point (9 atoms, 100 k-points): 10 s on 4 vCPUs (Intel Xeon).", "Our DFT code, HSE06 single point with band energies (9 atoms, 100 k-points, bands at 2 k-points): 44 s on 16 vCPUs (AMD EPYC).", "Our DFT code, r²SCAN single point with band energies (9 atoms, 192 k-points, bands at 4 k-points): 12 s on 4 vCPUs (Intel Xeon).", "Our DFT code, r²SCAN DFPT Γ-point phonons, permittivity and Born charges with their ground state (9 atoms, 120 k-points, further k-points of its own for the field's response): 17 s on 16 vCPUs (AMD EPYC).", "pydefect, finite-size charge corrections, 37 runs: 2 to 5 s each on 4 vCPUs, summing to 95 s.", "Its runs, timed or not, include those on the perfect crystal, and the semilocal search for the defect's structures."]}}